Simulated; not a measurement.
{"formula": "Rb3Fe2Cl9", "space_group": "P-3m1", "property": "effective masses", "method": {"name": "r²SCAN+U+rVV10 without spin–orbit coupling or phonons, as the bare bands' conductivity masses, averaged over each edge's carriers at 300 K", "program": "The DFT code and BoltzTraP2 26.3.1"}, "notes": ["A carrier's mass is the harmonic mean over directions.", "The distance to the next band is the least at one k-point, among the states within 0.1 eV of the edge.", "Spin–orbit coupling splits a degenerate valence top, and can make the holes' density-of-states mass lighter.", "The moments are held in their order, which a real crystal may have lost at 300 K. Another order, even of nearly the same energy, can halve or double a heavy mass.", "These masses can depend strongly on the U, and with the same U two codes differed by a quarter in one of our tests. Real carriers in such a crystal may hop as small polarons, which are left out.", "The remaining notes are on the crystal's structure and ground state.", "In our tests on five chlorides and bromides, the gap in r²SCAN with a U was up to 1.5 eV too narrow.", "r²SCAN+U+rVV10 can choose the wrong magnetic order, or give one to a crystal that really has none."], "caution": "Some of these results are doubtful; see the notes after them.", "structure": {"cell": {"a": 6.925, "c": 8.572}, "sites": [["Rb", "1a", 0, 0, 0], ["Rb", "2d", "1/3", "2/3", 0.3412], ["Fe", "2d", "1/3", "2/3", 0.8162], ["Cl", "3e", 0.5, 0, 0], ["Cl", "6i", 0.1707, 0.8293, 0.678]], "relaxed_in": "r²SCAN+U+rVV10 (U = 2.5 eV on Fe)", "starting_structure": "a calculated one from the Alexandria database"}, "values": {"electron_mass_mₑ": 3.1, "electron_masses_by_direction_mₑ": {"in the ab plane": 2.2, "along c": 16}, "electron_density_of_states_mass_mₑ": 5.7, "effective_density_of_conduction_states_at_300_K_per_cm3": 3.4e+20, "conduction_bottom_at": "L", "distance_to_the_next_conduction_band_of_its_spin_eV": 0.05, "hole_mass_mₑ": 2.5, "hole_masses_by_direction_mₑ": {"in the ab plane": 2.2, "along c": 3.5}, "hole_density_of_states_mass_mₑ": 6.8, "effective_density_of_valence_states_at_300_K_per_cm3": 4.4e+20, "valence_top_at": "A", "distance_to_the_next_valence_band_of_its_spin_eV": 0.0}, "ground_state": {"method": "r²SCAN+U+rVV10", "program": "dft", "energy_above_hull_meV_per_atom": 0, "magnetic_order": "antiferromagnetic"}, "notes_on_the_results": {"notes": ["Two bands of one spin meet at the valence top, to within 5 meV.", "HSE06 puts the conduction bottom at A, so the electrons' masses may differ from these."], "on_the_method": {"known_error": "We have no test on magnets or on bands as narrow as its electrons', whose masses depend strongly on the functional and the U, and whose real carriers often hop as small polarons."}}, "run_times": {"this_property": ["r²SCAN+U+rVV10 single point with band energies, 6 runs (14 atoms, 144 k-points, spin-polarised): from 15 s (bands at 17 k-points) to 1.8 min (bands at 320 k-points) on 16 vCPUs, summing to 5.8 min.", "BoltzTraP2, band interpolation and Boltzmann transport (14 atoms, 24 bands, 404 irreducible k-points): 25 s on 4 vCPUs (Intel Xeon).", "Together these used 94 vCPU-minutes."]}}